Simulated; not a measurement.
{"formula": "TiPtCu2", "space_group": "P2_1/m", "property": "orbital make-up of the electronic states", "method": {"name": "r²SCAN, with Löwdin's projections of the states", "program": "our DFT code", "known_error": "In our tests on 61 crystals, our DFT code and VASP agreed within 0.05 eV on a centre and 1 point on a share nine times in ten, but another choice of orbitals often changes a share by 10 to 60% of itself, and typically moves a centre by 0.1 eV, or by 0.3 for an early metal's d and 0.7 for a metal's p."}, "notes": ["Our DFT code projects the states on free atoms' orbitals, made orthogonal by Löwdin's method, and our own script averages over energy, so counts and shares are approximate.", "A shell's centre is the mean energy of the middle 80% of its filled states, over all its element's atoms, and its marks are the means around their 10% and 90% points. Its count includes its share of the bonds, so a formally empty shell has one too.", "Energies are from the Fermi level, and states are counted down to −12 eV, or −17 for Ti 3d. A shell may have gaps between its marks, so its centre is a mean and needn't be a level. Weight in a distant band can pull a mark far out, and the centre too.", "Densities of states are of both spins, and are converged to about 5%, except beside narrow peaks and in dips. Those at the Fermi level are averaged over about 0.1 eV, so beside a steep edge they take in its tail.", "The rest of the states lies in shells that aren't named, such as most elements' outer s, or in no orbital, as between the atoms. Most metals' empty p shells aren't projected on, so their neighbours' counts and shares take in part of that weight.", "These states are calculated without spin–orbit coupling, which would split Pt 5d."], "values": {"filled_shells": {"Ti 3d": {"electrons_per_atom": 2.9, "centre_eV": -2.56, "lower_mark_eV": -5.6, "upper_mark_eV": -0.3}, "Pt 5d": {"electrons_per_atom": 9.0, "centre_eV": -4.18, "lower_mark_eV": -5.9, "upper_mark_eV": -2.0}, "Cu 3d": {"electrons_per_atom": 9.7, "centre_eV": -3.29, "lower_mark_eV": -4.7, "upper_mark_eV": -2.2}}, "states_at_the_fermi_level_per_eV_per_atom": 0.65, "mean_states_per_eV_per_atom_in_ranges_from_the_fermi_level": {"−1.5 to 0 eV": 0.45, "−0.3 to 0 eV": 0.46, "0 to 0.3 eV": 0.66, "0 to 1.5 eV": 0.71}, "shares_at_the_fermi_level_percent": {"Ti 3d": 51, "Cu 3d": 13, "Pt 5d": 9, "the rest": 27}, "states_at_the_fermi_level_per_eV_per_atom_of_its_element": {"Ti 3d": 1.33, "Pt 5d": 0.24, "Cu 3d": 0.16}}, "structure": {"cell": {"a": 4.637, "b": 4.462, "c": 5.259, "beta": 90.56}, "sites": [["Ti", "2e", 0.1546, 0.25, 0.2283], ["Pt", "2e", 0.6773, 0.25, 0.9936], ["Cu", "2e", 0.172, 0.25, 0.7197], ["Cu", "2e", 0.6647, 0.25, 0.4972]], "relaxed_in": "r²SCAN", "starting_structure": "a calculated one from the Alexandria database"}, "ground_state": {"method": "r²SCAN", "program": "our DFT code", "energy_above_hull_meV_per_atom": 40, "magnetic_order": "none"}, "notes_on_the_results": {"notes": ["Within 1.5 eV of the Fermi level the density of states, per eV and atom and averaged over about 0.1 eV, is highest (1.30) at +1.35 eV. Within 1.5 eV of the Fermi level it is lowest (0.31) at −0.30 eV."]}, "run_times": {"this_property": ["Our DFT code, r²SCAN single point with density of states (8 atoms, 448 k-points, 2,730-point k-mesh for the density of states): 33 s on 16 vCPUs (AMD EPYC)."]}}